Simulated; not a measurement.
{"formula": "Sr2CoWO6", "space_group": "P-1", "property": "refractive index and optical absorption", "method": {"name": "r²SCAN+U by independent particles, moved to HSE06's gap, without excitons, local fields, phonons or spin–orbit coupling", "program": "dft", "known_error": "We have no test on magnets, and in our tests on 54 other crystals with direct gaps over 1.2 eV, it missed the refractive index measured below the gap by 3% on average."}, "notes": ["In a magnet one shift for all transitions is crude, and those within an ion's own shell, which colour many such crystals, are missing. If p, d or f levels of W form a band edge, spin–orbit coupling mixes them, which can brighten a weak or forbidden transition, though not one that parity forbids, and can shrink the spread between polarisations.", "The onsets share the error of HSE06's gap. In our tests on 44 magnetic insulators of 3d metals, HSE06 missed the measured gap, mostly an edge of absorption, by 0.7 eV on average, and was usually too wide.", "The remaining notes are on the crystal's structure and ground state.", "The crystal's structure is within 0.1 Å of space group C2/m.", "In our tests on oxides, the gap in r²SCAN with a U missed measured ones by 0.5 eV on average, and was about as often too wide as too narrow.", "r²SCAN+U can choose the wrong magnetic order, or give one to a crystal that really has none.", "With a U, an order of the d orbitals can distort a crystal far more than it really does."], "caution": "The crystal's structure or ground state is in some doubt; see the notes after the results.", "values": {"refractive_index_at_long_wavelengths": 2.15, "electronic_permittivity": 4.63, "refractive_index_at_589_nm": 2.23, "refractive_index_at_589_nm_by_polarisation": {"at 35° from c": 2.23, "at 23° from a": 2.23, "at 60° from b": 2.24}, "birefringence_at_long_wavelengths": 0.012, "birefringence_at_589_nm": 0.013, "abbe_number": 19, "onset_of_direct_absorption_at_1_per_μm_eV": 3.56, "onset_above_band_gap_eV": 0.37, "onset_of_direct_absorption_at_10_per_μm_eV": 4.0, "direct_absorption_at_589_nm_per_μm": 0, "efficiency_of_an_ideal_solar_cell_0.5_μm_thick_by_direct_absorption_percent": 0.9}, "structure": {"cell": {"a": 5.596, "b": 5.601, "c": 5.608, "alpha": 119.5, "beta": 90.39, "gamma": 119.94}, "sites": [["Sr", "2i", 0.2516, 0.4984, 0.7462], ["Co", "1a", 0, 0, 0], ["W", "1f", 0.5, 0, 0.5], ["O", "2i", 0.2246, 0.9923, 0.7034], ["O", "2i", 0.2664, 0.9486, 0.2037], ["O", "2i", 0.2894, 0.5213, 0.288]], "relaxed_in": "r²SCAN+U (U = 2.3 eV on Co and 3 eV on W)", "starting_structure": "a calculated one from the Materials Project"}, "ground_state": {"method": "r²SCAN+U", "program": "dft", "energy_above_hull_meV_per_atom": 0, "magnetic_order": "antiferromagnetic"}, "notes_on_the_results": {"notes": ["Every transition is moved up by 0.67 eV, which makes the least direct gap 3.41 eV, as in HSE06. The band gap in HSE06 is 3.19 eV, and without phonons nothing is absorbed between the two.", "The transition across r²SCAN+U's least direct gap is forbidden or nearly so: its Kane energy 2|p|²/m is under 0.01 eV. The first transition at that point whose mean Kane energy is 1 eV or more lies 1.64 eV higher.", "Some polarisation reaches 1 per μm at 3.53 eV, and at 3.73 eV all of them do, a spread of 0.20 eV.", "Up to 10 eV, the mean ε₂, smoothed, has peaks of 2.7 at 4.2 eV and 7.9 at 6.0 eV.", "Sunlight (AM1.5G) offers 1.1 mA/cm² above the band gap of 3.19 eV, of which a film 500 nm thick on a mirror, with no reflection at its front, absorbs 0.3. With only the radiative loss of a perfect absorber with that gap, a film's efficiency would be 0.9%.", "The remaining notes are on the crystal's structure and ground state.", "The crystal's relaxation began in space group I4/m with 10 atoms in the primitive cell, and didn't keep that symmetry."]}, "run_times": {"this_property": ["HSE06 single point (20 atoms, 32 k-points, spin-polarised): 5.4 min on 16 vCPUs (Intel Xeon).", "r²SCAN+U single point with independent-particle optics, 2 runs (20 atoms, 196 k-points, spin-polarised): 2.5 min (1 k-point for the optics, 71 empty bands) and 34 min (96 empty bands) on 16 vCPUs.", "Together these used 11 vCPU-hours."]}}